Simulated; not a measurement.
{"series": "A molecule breaks one of a surface atom's bonds (the etchant: H₂O; the proton's relay: H₂O; the surface: Ge(100)-(2×1), with one H on each dimer atom; the site: 1; the bond: to *Ge (a back bond); the atom's bonds to the solid: 3)", "what_changes": "the atom's end groups", "about": "These values are gathered from the members' own records, and the series may have further members that aren't given here. A pair of members is compared in the methods that have both. The methods disagree on it if two put it in opposite orders, each by more than any stated margin, and it's otherwise too close to tell if one is within that margin. Signs are counted likewise. A percentage is null where the mean size is within the margin. Agreement between methods doesn't show that they're right.", "quantities": [{"quantity": "the barrier from the lowest earlier minimum on the surface to the saddle, in eV", "methods_and_checks": ["Plane-wave PAW DFT on slabs in VASP 6.6.1, with no zero-point terms. A learned potential proposed the structures, r²SCAN+rVV10 converged them, and any other method is a single point on those. Where 17 saddles from the same search were set against experiments, mostly for small molecules on silicon and metals, r²SCAN+rVV10's energy from the gas was off by 0.38 eV on average (70% of their mean size), and too low in 16. Against seven measured activation energies of eliminations from silanes, halodisilanes and germanes in the gas, r²SCAN+rVV10 with zero-point terms was off by 0.18 eV on average (8%), and missed our mark on the changes between like reactions (0.28 eV off, or about 100% of their mean size). On those molecules ωB97M-V (7%) and CCSD(T) (5%) met our marks. The highest step of one atom's removal didn't predict the measured activation energies of eight whole etches of Si and SiO₂, and missed our mark. Three of those, all by halogens or their atoms, had a stage for which no path to a stable product was found, and the other five were off by 0.8 eV on average (about 80%). These checks, and any counts of repeated searches, are from calculations in our DFT code, another code. The quickest 26 of 28 steps that were searched afresh in both codes had the same sort of outcome, though in one a search found only a part of the path. Their r²SCAN+rVV10 barriers and other energies differed by a mean 0.018 eV (under 2%), and by at most 0.05 eV but for two reaction energies (0.13 and 0.28 eV), whose searches probably found different products. The other 2 weren't compared. RPBE has no dispersion term, so can put a state that dispersion binds, as it does a large adsorbed molecule, far too high. The methods' agreement is therefore also counted without it. A value “on a cluster” is a hybrid's on the slab, corrected to the named method on a cluster that is cut from it, and so isn't independent of that hybrid's."], "members": [{"member": "(OH)", "r²SCAN+rVV10": 1.91, "HSE06-D3(BJ)": 2.1, "rev-vdW-DF2": 1.8, "RPBE": 1.99, "ωB97M-V on a cluster": 2.2}, {"member": "H", "r²SCAN+rVV10": 1.9, "HSE06-D3(BJ)": 2.07, "rev-vdW-DF2": 1.77, "RPBE": 1.98, "ωB97M-V on a cluster": 2.21}], "agreement": {"margin": 0.03, "all methods but RPBE and ωB97M-V on a cluster": {"on_each_member's_sign": {"agree": 2, "disagree": 0}, "on_each_pair's_order": {"agree": 0, "disagree": 0, "too_close_to_tell": 1}}, "all methods": {"on_each_member's_sign": {"agree": 2, "disagree": 0}, "on_each_pair's_order": {"agree": 0, "disagree": 0, "too_close_to_tell": 1}}, "HSE06-D3(BJ) against r²SCAN+rVV10": {"on_each_member's_sign": {"agree": 2, "disagree": 0}, "on_each_pair's_order": {"agree": 0, "disagree": 0, "too_close_to_tell": 1}, "mean_difference": 0.18, "mean_absolute_difference_as_percent_of_the_mean_size": 9.4, "mean_absolute_difference_in_changes_between_members_as_percent_of_their_mean_size": null}, "rev-vdW-DF2 against r²SCAN+rVV10": {"on_each_member's_sign": {"agree": 2, "disagree": 0}, "on_each_pair's_order": {"agree": 0, "disagree": 0, "too_close_to_tell": 1}, "mean_difference": -0.12, "mean_absolute_difference_as_percent_of_the_mean_size": 6.3, "mean_absolute_difference_in_changes_between_members_as_percent_of_their_mean_size": null}, "RPBE against r²SCAN+rVV10": {"on_each_member's_sign": {"agree": 2, "disagree": 0}, "on_each_pair's_order": {"agree": 0, "disagree": 0, "too_close_to_tell": 1}, "mean_difference": 0.08, "mean_absolute_difference_as_percent_of_the_mean_size": 4.2, "mean_absolute_difference_in_changes_between_members_as_percent_of_their_mean_size": null}, "ωB97M-V on a cluster against r²SCAN+rVV10": {"on_each_member's_sign": {"agree": 2, "disagree": 0}, "on_each_pair's_order": {"agree": 0, "disagree": 0, "too_close_to_tell": 1}, "mean_difference": 0.3, "mean_absolute_difference_as_percent_of_the_mean_size": 15.7, "mean_absolute_difference_in_changes_between_members_as_percent_of_their_mean_size": null}}}, {"quantity": "the largest rise on the whole way from the reactants to the products, any desorption included, in eV", "methods_and_checks": ["Plane-wave PAW DFT on slabs in VASP 6.6.1, with no zero-point terms. A learned potential proposed the structures, r²SCAN+rVV10 converged them, and any other method is a single point on those. Where 17 saddles from the same search were set against experiments, mostly for small molecules on silicon and metals, r²SCAN+rVV10's energy from the gas was off by 0.38 eV on average (70% of their mean size), and too low in 16. Against seven measured activation energies of eliminations from silanes, halodisilanes and germanes in the gas, r²SCAN+rVV10 with zero-point terms was off by 0.18 eV on average (8%), and missed our mark on the changes between like reactions (0.28 eV off, or about 100% of their mean size). On those molecules ωB97M-V (7%) and CCSD(T) (5%) met our marks. The highest step of one atom's removal didn't predict the measured activation energies of eight whole etches of Si and SiO₂, and missed our mark. Three of those, all by halogens or their atoms, had a stage for which no path to a stable product was found, and the other five were off by 0.8 eV on average (about 80%). These checks, and any counts of repeated searches, are from calculations in our DFT code, another code. The quickest 26 of 28 steps that were searched afresh in both codes had the same sort of outcome, though in one a search found only a part of the path. Their r²SCAN+rVV10 barriers and other energies differed by a mean 0.018 eV (under 2%), and by at most 0.05 eV but for two reaction energies (0.13 and 0.28 eV), whose searches probably found different products. The other 2 weren't compared. RPBE has no dispersion term, so can put a state that dispersion binds, as it does a large adsorbed molecule, far too high. The methods' agreement is therefore also counted without it. A value “on a cluster” is a hybrid's on the slab, corrected to the named method on a cluster that is cut from it, and so isn't independent of that hybrid's."], "members": [{"member": "(OH)", "r²SCAN+rVV10": 1.91, "HSE06-D3(BJ)": 2.1, "rev-vdW-DF2": 1.8, "RPBE": 1.99, "ωB97M-V on a cluster": 2.2}, {"member": "H", "r²SCAN+rVV10": 1.9, "HSE06-D3(BJ)": 2.07, "rev-vdW-DF2": 1.77, "RPBE": 2.07, "ωB97M-V on a cluster": 2.21}], "agreement": {"margin": 0.03, "all methods but RPBE and ωB97M-V on a cluster": {"on_each_member's_sign": {"agree": 2, "disagree": 0}, "on_each_pair's_order": {"agree": 0, "disagree": 0, "too_close_to_tell": 1}}, "all methods": {"on_each_member's_sign": {"agree": 2, "disagree": 0}, "on_each_pair's_order": {"agree": 0, "disagree": 0, "too_close_to_tell": 1}}, "HSE06-D3(BJ) against r²SCAN+rVV10": {"on_each_member's_sign": {"agree": 2, "disagree": 0}, "on_each_pair's_order": {"agree": 0, "disagree": 0, "too_close_to_tell": 1}, "mean_difference": 0.18, "mean_absolute_difference_as_percent_of_the_mean_size": 9.4, "mean_absolute_difference_in_changes_between_members_as_percent_of_their_mean_size": null}, "rev-vdW-DF2 against r²SCAN+rVV10": {"on_each_member's_sign": {"agree": 2, "disagree": 0}, "on_each_pair's_order": {"agree": 0, "disagree": 0, "too_close_to_tell": 1}, "mean_difference": -0.12, "mean_absolute_difference_as_percent_of_the_mean_size": 6.3, "mean_absolute_difference_in_changes_between_members_as_percent_of_their_mean_size": null}, "RPBE against r²SCAN+rVV10": {"on_each_member's_sign": {"agree": 2, "disagree": 0}, "on_each_pair's_order": {"agree": 0, "disagree": 0, "too_close_to_tell": 1}, "mean_difference": 0.125, "mean_absolute_difference_as_percent_of_the_mean_size": 6.6, "mean_absolute_difference_in_changes_between_members_as_percent_of_their_mean_size": null}, "ωB97M-V on a cluster against r²SCAN+rVV10": {"on_each_member's_sign": {"agree": 2, "disagree": 0}, "on_each_pair's_order": {"agree": 0, "disagree": 0, "too_close_to_tell": 1}, "mean_difference": 0.3, "mean_absolute_difference_as_percent_of_the_mean_size": 15.7, "mean_absolute_difference_in_changes_between_members_as_percent_of_their_mean_size": null}}}, {"quantity": "the saddle's energy from the gas, in eV", "methods_and_checks": ["Plane-wave PAW DFT on slabs in VASP 6.6.1, with no zero-point terms. A learned potential proposed the structures, r²SCAN+rVV10 converged them, and any other method is a single point on those. Where 17 saddles from the same search were set against experiments, mostly for small molecules on silicon and metals, r²SCAN+rVV10's energy from the gas was off by 0.38 eV on average (70% of their mean size), and too low in 16. Against seven measured activation energies of eliminations from silanes, halodisilanes and germanes in the gas, r²SCAN+rVV10 with zero-point terms was off by 0.18 eV on average (8%), and missed our mark on the changes between like reactions (0.28 eV off, or about 100% of their mean size). On those molecules ωB97M-V (7%) and CCSD(T) (5%) met our marks. The highest step of one atom's removal didn't predict the measured activation energies of eight whole etches of Si and SiO₂, and missed our mark. Three of those, all by halogens or their atoms, had a stage for which no path to a stable product was found, and the other five were off by 0.8 eV on average (about 80%). These checks, and any counts of repeated searches, are from calculations in our DFT code, another code. The quickest 26 of 28 steps that were searched afresh in both codes had the same sort of outcome, though in one a search found only a part of the path. Their r²SCAN+rVV10 barriers and other energies differed by a mean 0.018 eV (under 2%), and by at most 0.05 eV but for two reaction energies (0.13 and 0.28 eV), whose searches probably found different products. The other 2 weren't compared. RPBE has no dispersion term, so can put a state that dispersion binds, as it does a large adsorbed molecule, far too high. The methods' agreement is therefore also counted without it. A value “on a cluster” is a hybrid's on the slab, corrected to the named method on a cluster that is cut from it, and so isn't independent of that hybrid's."], "members": [{"member": "(OH)", "r²SCAN+rVV10": 0.87, "HSE06-D3(BJ)": 1.17, "rev-vdW-DF2": 0.88, "RPBE": 1.85, "ωB97M-V on a cluster": 1.27}, {"member": "H", "r²SCAN+rVV10": 1.22, "HSE06-D3(BJ)": 1.47, "rev-vdW-DF2": 1.18, "RPBE": 2.07, "ωB97M-V on a cluster": 1.59}], "agreement": {"margin": 0.03, "all methods but RPBE and ωB97M-V on a cluster": {"on_each_member's_sign": {"agree": 2, "disagree": 0}, "on_each_pair's_order": {"agree": 1, "disagree": 0}}, "all methods": {"on_each_member's_sign": {"agree": 2, "disagree": 0}, "on_each_pair's_order": {"agree": 1, "disagree": 0}}, "HSE06-D3(BJ) against r²SCAN+rVV10": {"on_each_member's_sign": {"agree": 2, "disagree": 0}, "on_each_pair's_order": {"agree": 1, "disagree": 0}, "mean_difference": 0.275, "mean_absolute_difference_as_percent_of_the_mean_size": 26.3, "mean_absolute_difference_in_changes_between_members_as_percent_of_their_mean_size": 14.3}, "rev-vdW-DF2 against r²SCAN+rVV10": {"on_each_member's_sign": {"agree": 2, "disagree": 0}, "on_each_pair's_order": {"agree": 1, "disagree": 0}, "mean_difference": -0.015, "mean_absolute_difference_as_percent_of_the_mean_size": 2.4, "mean_absolute_difference_in_changes_between_members_as_percent_of_their_mean_size": 14.3}, "RPBE against r²SCAN+rVV10": {"on_each_member's_sign": {"agree": 2, "disagree": 0}, "on_each_pair's_order": {"agree": 1, "disagree": 0}, "mean_difference": 0.915, "mean_absolute_difference_as_percent_of_the_mean_size": 87.6, "mean_absolute_difference_in_changes_between_members_as_percent_of_their_mean_size": 37.1}, "ωB97M-V on a cluster against r²SCAN+rVV10": {"on_each_member's_sign": {"agree": 2, "disagree": 0}, "on_each_pair's_order": {"agree": 1, "disagree": 0}, "mean_difference": 0.385, "mean_absolute_difference_as_percent_of_the_mean_size": 36.8, "mean_absolute_difference_in_changes_between_members_as_percent_of_their_mean_size": 8.6}}}, {"quantity": "the adsorption energy, in eV", "methods_and_checks": ["Plane-wave PAW DFT on slabs in VASP 6.6.1, with no zero-point terms. A learned potential proposed the structures, r²SCAN+rVV10 converged them, and any other method is a single point on those. Where 17 saddles from the same search were set against experiments, mostly for small molecules on silicon and metals, r²SCAN+rVV10's energy from the gas was off by 0.38 eV on average (70% of their mean size), and too low in 16. Against seven measured activation energies of eliminations from silanes, halodisilanes and germanes in the gas, r²SCAN+rVV10 with zero-point terms was off by 0.18 eV on average (8%), and missed our mark on the changes between like reactions (0.28 eV off, or about 100% of their mean size). On those molecules ωB97M-V (7%) and CCSD(T) (5%) met our marks. The highest step of one atom's removal didn't predict the measured activation energies of eight whole etches of Si and SiO₂, and missed our mark. Three of those, all by halogens or their atoms, had a stage for which no path to a stable product was found, and the other five were off by 0.8 eV on average (about 80%). These checks, and any counts of repeated searches, are from calculations in our DFT code, another code. The quickest 26 of 28 steps that were searched afresh in both codes had the same sort of outcome, though in one a search found only a part of the path. Their r²SCAN+rVV10 barriers and other energies differed by a mean 0.018 eV (under 2%), and by at most 0.05 eV but for two reaction energies (0.13 and 0.28 eV), whose searches probably found different products. The other 2 weren't compared. RPBE has no dispersion term, so can put a state that dispersion binds, as it does a large adsorbed molecule, far too high. The methods' agreement is therefore also counted without it. A value “on a cluster” is a hybrid's on the slab, corrected to the named method on a cluster that is cut from it, and so isn't independent of that hybrid's."], "members": [{"member": "(OH)", "r²SCAN+rVV10": -1.04, "HSE06-D3(BJ)": -0.92, "rev-vdW-DF2": -0.92, "RPBE": -0.14, "ωB97M-V on a cluster": -0.94}, {"member": "H", "r²SCAN+rVV10": -0.68, "HSE06-D3(BJ)": -0.6, "rev-vdW-DF2": -0.58, "RPBE": 0.09, "ωB97M-V on a cluster": -0.62}], "agreement": {"margin": 0.03, "all methods but RPBE and ωB97M-V on a cluster": {"on_each_member's_sign": {"agree": 2, "disagree": 0}, "on_each_pair's_order": {"agree": 1, "disagree": 0}}, "all methods": {"on_each_member's_sign": {"agree": 1, "disagree": 1}, "on_each_pair's_order": {"agree": 1, "disagree": 0}}, "HSE06-D3(BJ) against r²SCAN+rVV10": {"on_each_member's_sign": {"agree": 2, "disagree": 0}, "on_each_pair's_order": {"agree": 1, "disagree": 0}, "mean_difference": 0.1, "mean_absolute_difference_as_percent_of_the_mean_size": 11.6, "mean_absolute_difference_in_changes_between_members_as_percent_of_their_mean_size": 11.1}, "rev-vdW-DF2 against r²SCAN+rVV10": {"on_each_member's_sign": {"agree": 2, "disagree": 0}, "on_each_pair's_order": {"agree": 1, "disagree": 0}, "mean_difference": 0.11, "mean_absolute_difference_as_percent_of_the_mean_size": 12.8, "mean_absolute_difference_in_changes_between_members_as_percent_of_their_mean_size": 5.6}, "RPBE against r²SCAN+rVV10": {"on_each_member's_sign": {"agree": 1, "disagree": 1}, "on_each_pair's_order": {"agree": 1, "disagree": 0}, "mean_difference": 0.835, "mean_absolute_difference_as_percent_of_the_mean_size": 97.1, "mean_absolute_difference_in_changes_between_members_as_percent_of_their_mean_size": 36.1}, "ωB97M-V on a cluster against r²SCAN+rVV10": {"on_each_member's_sign": {"agree": 2, "disagree": 0}, "on_each_pair's_order": {"agree": 1, "disagree": 0}, "mean_difference": 0.08, "mean_absolute_difference_as_percent_of_the_mean_size": 9.3, "mean_absolute_difference_in_changes_between_members_as_percent_of_their_mean_size": 11.1}}}, {"quantity": "the reaction energy, in eV", "methods_and_checks": ["Plane-wave PAW DFT on slabs in VASP 6.6.1, with no zero-point terms. A learned potential proposed the structures, r²SCAN+rVV10 converged them, and any other method is a single point on those. Where 17 saddles from the same search were set against experiments, mostly for small molecules on silicon and metals, r²SCAN+rVV10's energy from the gas was off by 0.38 eV on average (70% of their mean size), and too low in 16. Against seven measured activation energies of eliminations from silanes, halodisilanes and germanes in the gas, r²SCAN+rVV10 with zero-point terms was off by 0.18 eV on average (8%), and missed our mark on the changes between like reactions (0.28 eV off, or about 100% of their mean size). On those molecules ωB97M-V (7%) and CCSD(T) (5%) met our marks. The highest step of one atom's removal didn't predict the measured activation energies of eight whole etches of Si and SiO₂, and missed our mark. Three of those, all by halogens or their atoms, had a stage for which no path to a stable product was found, and the other five were off by 0.8 eV on average (about 80%). These checks, and any counts of repeated searches, are from calculations in our DFT code, another code. The quickest 26 of 28 steps that were searched afresh in both codes had the same sort of outcome, though in one a search found only a part of the path. Their r²SCAN+rVV10 barriers and other energies differed by a mean 0.018 eV (under 2%), and by at most 0.05 eV but for two reaction energies (0.13 and 0.28 eV), whose searches probably found different products. The other 2 weren't compared. RPBE has no dispersion term, so can put a state that dispersion binds, as it does a large adsorbed molecule, far too high. The methods' agreement is therefore also counted without it. A value “on a cluster” is a hybrid's on the slab, corrected to the named method on a cluster that is cut from it, and so isn't independent of that hybrid's."], "members": [{"member": "(OH)", "r²SCAN+rVV10": 0.41, "HSE06-D3(BJ)": 0.58, "rev-vdW-DF2": 0.47, "RPBE": 0.85, "ωB97M-V on a cluster": 0.47}, {"member": "H", "note": "It's to the lowest product found. The path's own is +0.71 eV in r²SCAN+rVV10. ", "r²SCAN+rVV10": 0.62, "HSE06-D3(BJ)": 0.77, "rev-vdW-DF2": 0.65, "RPBE": 1.03}], "agreement": {"margin": 0.03, "all methods but RPBE and ωB97M-V on a cluster": {"on_each_member's_sign": {"agree": 2, "disagree": 0}, "on_each_pair's_order": {"agree": 1, "disagree": 0}}, "all methods": {"on_each_member's_sign": {"agree": 2, "disagree": 0}, "on_each_pair's_order": {"agree": 1, "disagree": 0}}, "HSE06-D3(BJ) against r²SCAN+rVV10": {"on_each_member's_sign": {"agree": 2, "disagree": 0}, "on_each_pair's_order": {"agree": 1, "disagree": 0}, "mean_difference": 0.16, "mean_absolute_difference_as_percent_of_the_mean_size": 31.1, "mean_absolute_difference_in_changes_between_members_as_percent_of_their_mean_size": 9.5}, "rev-vdW-DF2 against r²SCAN+rVV10": {"on_each_member's_sign": {"agree": 2, "disagree": 0}, "on_each_pair's_order": {"agree": 1, "disagree": 0}, "mean_difference": 0.045, "mean_absolute_difference_as_percent_of_the_mean_size": 8.7, "mean_absolute_difference_in_changes_between_members_as_percent_of_their_mean_size": 14.3}, "RPBE against r²SCAN+rVV10": {"on_each_member's_sign": {"agree": 2, "disagree": 0}, "on_each_pair's_order": {"agree": 1, "disagree": 0}, "mean_difference": 0.425, "mean_absolute_difference_as_percent_of_the_mean_size": 82.5, "mean_absolute_difference_in_changes_between_members_as_percent_of_their_mean_size": 14.3}}}]}